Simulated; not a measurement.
{"formula": "KFeZrS3", "space_group": "Cmcm", "property": "plasma frequency and Fermi velocity", "method": {"name": "r²SCAN", "program": "The DFT code and BoltzTraP2 26.3.1", "known_error": "In our tests on 28 metals, its plasma frequencies missed the measured ones by 13% in the median and were mostly too high, most of all in the magnets Fe and FeSn, at 1.7 and 2.6 times the measured."}, "notes": ["BoltzTraP2 interpolated the bands from 2502 irreducible k-points. The sums over the Fermi surface are at 300 K, without spin–orbit coupling. The plasma frequency is Drude's, unscreened. All electrons are taken to have one mean free path λ, which isn't calculated. Correlations that make electrons heavier are left out.", "These are the figures of the magnetic order that is given, and can change much with that order.", "The remaining notes are on the crystal's structure and ground state.", "Without a U, r²SCAN can turn an insulating sulfide or selenide with moments into a metal, as r²SCAN did GaV₄S₈ in our tests, though most such metals had no gap in HSE06 either.", "r²SCAN can give a metal moments that are too large, or that the real one lacks, and can choose the wrong order."], "caution": "Some of these results are doubtful; see the notes after them.", "structure": {"cell": {"a": 3.75, "b": 14.321, "c": 9.773}, "sites": [["K", "4c", 0, 0.2554, 0.25], ["Fe", "4c", 0, 0.5297, 0.25], ["Zr", "4a", 0, 0, 0], ["S", "4c", 0, 0.9319, 0.25], ["S", "8f", 0, 0.3799, 0.5574]], "relaxed_in": "r²SCAN", "starting_structure": "a calculated one from the Alexandria database"}, "values": {"plasma_frequency_eV": 1.01, "rms_fermi_velocity_1e5_m_per_s": 1.96, "resistivity_times_mean_free_path_1e-16_ohm_m2": 113, "lowest_plasma_frequency_eV": 0.12, "highest_plasma_frequency_eV": 1.42, "resistivity_times_mean_free_path_along_best_axis_1e-16_ohm_m2": 62.9, "resistivity_times_mean_free_path_along_worst_axis_1e-16_ohm_m2": null, "spin_polarisation_of_current_percent": -100}, "ground_state": {"method": "r²SCAN", "program": "dft", "energy_above_hull_meV_per_atom": 0, "magnetic_order": "ferromagnetic", "kind_of_order_is_decided_in_this_method": false}, "notes_on_the_results": {"notes": ["The plasma frequency is 1.42 eV along c, 1.03 along a and 0.12 along b, with a root mean square of 1.01.", "The resistivity times λ is 62.9 × 10⁻¹⁶ Ω m² along c, 96.9 along a and 4400 along b, with a harmonic mean of 113. A product of over 999 isn't given as a value, since it is only rough, and the k-mesh's noise can make it far too low.", "The mean plasma frequency is 0.00 eV for the majority spin and 1.01 eV for the minority spin, which add in squares. In these sums the two spins have 0.00 and 0.22 states per eV and atom. With one relaxation time, the current's spin polarisation is 100%, in favour of the minority spin.", "A plasma frequency under 0.2 eV may be mostly the k-mesh's noise.", "In this method it has few carriers, whose number rests on a slight overlap of the bands, so these figures are only rough.", "The remaining notes are on the crystal's structure and ground state.", "The magnetic order is undecided, since the lowest states are too close to rank with confidence."]}, "run_times": {"this_property": ["r²SCAN single point with band energies, 13 runs (12 atoms, 540 k-points, spin-polarised): from 31 s to 80 s (both of those: bands at 625 k-points) on 16 vCPUs, summing to 10 min.", "BoltzTraP2, band interpolation and Boltzmann transport, 5 runs (12 atoms): from 2 s (7 bands, 66 irreducible k-points) to 26 s (7 bands, 2,502 irreducible k-points) on 4 vCPUs (AMD EPYC), summing to 36 s.", "Together these used 2.8 vCPU-hours."]}}